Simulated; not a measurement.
{"formula": "Ba5RhAu2O", "space_group": "Cmc2_1", "property": "Bader charges", "method": {"name": "r²SCAN, with Bader's analysis of the density", "program": "our DFT code", "known_error": "In our tests on over 100 crystals, our DFT code's and VASP's mean charges of an element differed by 0.01 e in the median, and by about 0.3 e at most, in perchlorates, where our DFT code's match a calculation with all the electrons."}, "notes": ["Sites are numbered by element in the order of the structure's list, and are given only where an element's atoms differ by 0.05 e or more.", "A Bader charge is not an oxidation state: in a salt it's usually smaller, and in an alloy it also counts how the atoms share the space.", "Our own script averages the atoms' charges, and gives any maximum of the density on a bond between two like atoms of a non-metal or metalloid to those atoms.", "Electrons between the atoms, as in an electride, count as an atom's unless the density has a maximum there.", "The values leave out spin–orbit coupling."], "values": {"mean_charges_e": {"Ba": 1.16, "Rh": -1.64, "Au": -1.36, "O": -1.45}, "charges_of_unlike_sites_e": {"Ba1": 1.23, "Ba2": 1.1, "Ba3": 1.16, "Ba4": 1.05, "Ba5": 1.27, "Au1": -1.33, "Au2": -1.39}, "mean_basin_volumes_Å3": {"Ba": 31.8, "Rh": 38.5, "Au": 45.5, "O": 18.5}}, "structure": {"cell": {"a": 4.517, "b": 19.558, "c": 13.894}, "sites": [["Ba", "4a", 0, 0.0051, 0], ["Ba", "4a", 0, 0.1546, 0.2457], ["Ba", "4a", 0, 0.1792, 0.6158], ["Ba", "4a", 0, 0.2104, 0.9121], ["Ba", "4a", 0, 0.4612, 0.2359], ["Rh", "4a", 0, 0.2991, 0.2674], ["Au", "4a", 0, 0.3722, 0.5613], ["Au", "4a", 0, 0.3899, 0.9163], ["O", "4a", 0, 0.05, 0.6527]], "relaxed_in": "r²SCAN", "starting_structure": "a calculated one from the Alexandria database"}, "ground_state": {"method": "r²SCAN", "program": "our DFT code", "energy_above_hull_meV_per_atom": 36, "magnetic_order": "none"}, "run_times": {"this_property": ["Our DFT code, r²SCAN single point with Bader charges (18 atoms, 180 k-points): 56 s on 16 vCPUs (AMD EPYC)."]}}